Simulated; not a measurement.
{"formula": "YO(NO3)", "space_group": "Pcca", "property": "Raman spectrum", "method": {"name": "harmonic modes at Γ, from force constants by displacements in r²SCAN+rVV10, and Born charges and Raman tensors by perturbation theory in r²SCAN, with Placzek's formula for a powder's areas at 532 nm and 300 K, off resonance", "program": "The DFT code, with our own scripts for the modes, their symmetries and their areas", "known_error": "In our tests on 40 insulators, half of 110 measured Raman lines were met within 1.4%, and nine in ten within 7%; the line of largest area was the one that is measured strongest in 8 of 10 crystals (whose spectra we took from memory), and no efficiency was set against a measured one."}, "notes": ["Strongest means of largest area. Widths aren't calculated, and a narrow line may stand taller.", "Only a few kinds of bond are examined in naming a mode's motion, so it may also stretch others.", "The remaining notes are on the crystal's structure and ground state.", "The gap in r²SCAN+rVV10 is typically 20 to 30% too narrow, by our tests."], "caution": "Some of these results are doubtful; see the notes after them.", "structure": {"cell": {"a": 5.449, "b": 9.186, "c": 5.45}, "sites": [["Y", "4c", 0, 0.1228, 0.25], ["N", "4c", 0, 0.6435, 0.25], ["O", "4c", 0, 0.5136, 0.25], ["O", "4d", 0.25, 0, 0.0105], ["O", "8f", 0.1404, 0.2823, 0.8926]], "relaxed_in": "r²SCAN+rVV10", "starting_structure": "a calculated one from the Alexandria database"}, "values": {"lines_allowed_by_symmetry": 36, "strongest_line_cm-1": 1064, "strongest_line_percent_of_area": 23, "strongest_line_efficiency_1e-9_per_cm_per_sr": 160, "total_efficiency_1e-9_per_cm_per_sr": 680, "lines": [{"frequency_cm-1": 94, "symmetry": "B3g", "area_percent_of_strongest": 14, "kinetic_energy_and_motion": "O 79%; shifts NO₃ groups"}, {"frequency_cm-1": 103, "symmetry": "B1g", "area_percent_of_strongest": 6, "kinetic_energy_and_motion": "O 80%; shifts NO₃ groups"}, {"frequency_cm-1": 113, "symmetry": "B3g", "area_percent_of_strongest": 15, "kinetic_energy_and_motion": "O 93%; turns NO₃ groups"}, {"frequency_cm-1": 155, "symmetry": "B2g", "area_percent_of_strongest": "<1", "kinetic_energy_and_motion": "O 60%, Y 25%; shifts NO₃ groups"}, {"frequency_cm-1": 159, "symmetry": "B3g", "area_percent_of_strongest": "<1", "kinetic_energy_and_motion": "Y 92%"}, {"frequency_cm-1": 172, "symmetry": "B1g", "area_percent_of_strongest": 3, "kinetic_energy_and_motion": "Y 85%, O 15%"}, {"frequency_cm-1": 175, "symmetry": "B3g", "area_percent_of_strongest": 4, "kinetic_energy_and_motion": "Y 82%, O 16%"}, {"frequency_cm-1": 181, "symmetry": "Ag", "area_percent_of_strongest": 17, "kinetic_energy_and_motion": "O 62%, Y 21%, N 17%; shifts NO₃ groups"}, {"frequency_cm-1": 181, "symmetry": "B2g", "area_percent_of_strongest": "<1", "kinetic_energy_and_motion": "Y 73%, O 21%"}, {"frequency_cm-1": 182, "symmetry": "B1g", "area_percent_of_strongest": 4, "kinetic_energy_and_motion": "O 81%; stretches Y–O"}, {"frequency_cm-1": 190, "symmetry": "B3g", "area_percent_of_strongest": 2, "kinetic_energy_and_motion": "O 74%, N 17%; shifts NO₃ groups"}, {"frequency_cm-1": 205, "symmetry": "Ag", "area_percent_of_strongest": 67, "kinetic_energy_and_motion": "O 98%; turns NO₃ groups"}, {"frequency_cm-1": 225, "symmetry": "B1g", "area_percent_of_strongest": 2, "kinetic_energy_and_motion": "O 83%, N 17%; shifts NO₃ groups"}, {"frequency_cm-1": 233, "symmetry": "B3g", "area_percent_of_strongest": 23, "kinetic_energy_and_motion": "O 91%; turns NO₃ groups"}, {"frequency_cm-1": 254, "symmetry": "B1g", "area_percent_of_strongest": 20, "kinetic_energy_and_motion": "O 86%; turns NO₃ groups"}, {"frequency_cm-1": 277, "symmetry": "B1g", "area_percent_of_strongest": 2, "kinetic_energy_and_motion": "Y 89%"}, {"frequency_cm-1": 278, "symmetry": "B2g", "area_percent_of_strongest": "<1", "kinetic_energy_and_motion": "O 100%; turns NO₃ groups"}, {"frequency_cm-1": 280, "symmetry": "Ag", "area_percent_of_strongest": 35, "kinetic_energy_and_motion": "Y 66%, O 30%; stretches Y–O"}, {"frequency_cm-1": 345, "symmetry": "Ag", "area_percent_of_strongest": 8, "kinetic_energy_and_motion": "O 87%; stretches Y–O"}, {"frequency_cm-1": 369, "symmetry": "B3g", "area_percent_of_strongest": "<1", "kinetic_energy_and_motion": "O 96%; stretches Y–O"}, {"frequency_cm-1": 379, "symmetry": "B2g", "area_percent_of_strongest": 29, "kinetic_energy_and_motion": "O 99%; stretches Y–O"}, {"frequency_cm-1": 542, "symmetry": "B1g", "area_percent_of_strongest": 16, "kinetic_energy_and_motion": "O 99%; stretches Y–O"}, {"frequency_cm-1": 548, "symmetry": "B3g", "area_percent_of_strongest": 17, "kinetic_energy_and_motion": "O 99%; stretches Y–O"}, {"frequency_cm-1": 627, "symmetry": "B2g", "area_percent_of_strongest": "<1", "kinetic_energy_and_motion": "O 99%; stretches Y–O"}, {"frequency_cm-1": 685, "symmetry": "B2g", "area_percent_of_strongest": 2, "kinetic_energy_and_motion": "O 91%; bends NO₃ groups"}, {"frequency_cm-1": 686, "symmetry": "Ag", "area_percent_of_strongest": 4, "kinetic_energy_and_motion": "O 92%; bends NO₃ groups"}, {"frequency_cm-1": 719, "symmetry": "B3g", "area_percent_of_strongest": 6, "kinetic_energy_and_motion": "O 95%; bends NO₃ groups"}, {"frequency_cm-1": 725, "symmetry": "B1g", "area_percent_of_strongest": 7, "kinetic_energy_and_motion": "O 95%; bends NO₃ groups"}, {"frequency_cm-1": 823, "symmetry": "B1g", "area_percent_of_strongest": "<1", "kinetic_energy_and_motion": "N 76%, O 24%; bends NO₃ groups"}, {"frequency_cm-1": 823, "symmetry": "B3g", "area_percent_of_strongest": "<1", "kinetic_energy_and_motion": "N 76%, O 24%; bends NO₃ groups"}, {"frequency_cm-1": 1044, "symmetry": "B2g", "area_percent_of_strongest": 1, "kinetic_energy_and_motion": "O 93%; stretches N–O"}, {"frequency_cm-1": 1064, "symmetry": "Ag", "area_percent_of_strongest": 100, "kinetic_energy_and_motion": "O 95%; stretches N–O symmetrically"}, {"frequency_cm-1": 1211, "symmetry": "B3g", "area_percent_of_strongest": 2, "kinetic_energy_and_motion": "N 74%, O 26%; stretches N–O antisymmetrically"}, {"frequency_cm-1": 1211, "symmetry": "B1g", "area_percent_of_strongest": 4, "kinetic_energy_and_motion": "N 74%, O 26%; stretches N–O antisymmetrically"}, {"frequency_cm-1": 1580, "symmetry": "B2g", "area_percent_of_strongest": "<1", "kinetic_energy_and_motion": "N 62%, O 38%; stretches N–O antisymmetrically"}, {"frequency_cm-1": 1654, "symmetry": "Ag", "area_percent_of_strongest": 22, "kinetic_energy_and_motion": "N 65%, O 35%; stretches N–O antisymmetrically"}], "optical_modes_by_where_symmetry_allows_them": {"Raman": "7Ag + 10B1g + 8B2g + 11B3g", "infrared": "9B1u + 7B2u + 10B3u", "neither Raman nor infrared": "7Au"}, "mean_electronic_permittivity": 3.32}, "ground_state": {"method": "r²SCAN+rVV10", "program": "dft", "energy_above_hull_meV_per_atom": 0, "magnetic_order": "none"}, "notes_on_the_results": {"notes": ["The line at 205 cm⁻¹ is 67% as strong as the strongest, so the calculation's error could make them change places.", "In the vibration at 1064 cm⁻¹, with the largest move of an atom taken as 0.1 Å, the first-order changes of length include +0.04 to +0.12 Å for N–O (1.19 to 1.29 Å long, and changing most at 1.29) and −0.06 to 0.00 Å for Y–O (2.20 to 2.57 Å long, and changing most at 2.55).", "For the three strongest lines, the sites with at least 15% of the kinetic energy are: O3 (72%) and O1 (24%) in the Ag line at 1064 cm⁻¹; O3 (97%) in the Ag line at 205 cm⁻¹; Y (66%) and O2 (16%) in the Ag line at 280 cm⁻¹. An element's sites are numbered in the structure's order.", "A separate calculation of its harmonic spectrum, by frozen waves, found no imaginary mode at its own wavevectors.", "The remaining notes are on the crystal's structure and ground state.", "The crystal's relaxation moved far from the starting structure.", "Only estimates put some other structures of this formula higher, so one may still be lower. They rest partly on a stored DFT result in the DFT code's r²SCAN, shifted by a fit to the scale of the DFT code's r²SCAN+rVV10, and partly on a structure that a learned potential relaxed, and DFT didn't."]}, "run_times": {"this_property": ["r²SCAN+rVV10 finite-difference Γ-point phonons with their ground state (24 atoms, 36 k-points): 60 s on 16 vCPUs (AMD EPYC).", "r²SCAN DFPT permittivity and Born charges with their ground state (24 atoms, 36 k-points, further k-points of its own for the field's response): 15 s on 16 vCPUs (AMD EPYC).", "r²SCAN DFPT Raman tensors and χ⁽²⁾ with their ground state (24 atoms, 18 k-points, 48-point k-mesh for the density and further k-points of its own for the field's response): 20 s on 16 vCPUs (AMD EPYC).", "Together these used 25 vCPU-minutes."]}}